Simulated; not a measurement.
{"formula": "K4Np3PuS8", "space_group": "R-3m", "property": "electric field gradients and quadrupole couplings", "method": {"name": "r²SCAN+rVV10", "program": "dft", "known_error": "In our tests on 74 crystals, none a known magnet or with a U, 83 quadrupole couplings lay typically 10% from the measured ones, but small ones can be far off, and in four salts with nearly degenerate d orbitals Fe's Mössbauer splittings were mostly 1.6 to 3 times too large."}, "notes": ["The gradients are for atoms at rest. Vzz is the tensor's principal value of largest size. A coupling is the size of eQVzz/h, for the isotope's tabulated quadrupole moment Q (Stone, IAEA, INDC(NDS)-0833, 2021). A site's number counts its element's sites in the structure's order.", "Spin–orbit coupling is left out, which can move the gradients at and beside Np and Pu. In our tests it moved some heavy elements' by next to nothing, and Bi's in Bi₂Se₃ by over half.", "The remaining notes are on the crystal's structure and ground state.", "A partly filled 5f shell has several states in r²SCAN, and a calculation can end in one that is up to 0.1 eV per atom above the lowest, with another gap and another ranking of the magnetic orders.", "The ground state's moments on neptunium and plutonium are the spins alone, without the orbital moments that spin–orbit coupling brings. The real moments on neptunium and plutonium, and their order, may be quite different, or they may vanish.", "r²SCAN puts the filled 5f levels of neptunium and plutonium too high and the empty ones too low, so the real gap may be much wider than r²SCAN's.", "r²SCAN+rVV10 can choose the wrong magnetic order, or give one to a crystal that really has none."], "caution": "The crystal's structure or ground state is in some doubt; see the notes after the results.", "values": {"sites": {"K1": {"Vzz_1e21_V_per_m2": -1.49, "asymmetry": 0.04, "Vzz_axis": "along c", "isotope": "39K", "quadrupole_coupling_size_MHz": 2.17, "highest_NQR_line_MHz": 1.09}, "K2": {"Vzz_1e21_V_per_m2": -1.47, "asymmetry": 0.02, "Vzz_axis": "along c", "isotope": "39K", "quadrupole_coupling_size_MHz": 2.14, "highest_NQR_line_MHz": 1.07}, "Np": {"Vzz_1e21_V_per_m2": null}, "Pu": {"Vzz_1e21_V_per_m2": null}, "S1": {"Vzz_1e21_V_per_m2": 0.33, "asymmetry": 0.39, "isotope": "33S", "quadrupole_coupling_size_MHz": 0.557, "highest_NQR_line_MHz": 0.285}, "S2": {"Vzz_1e21_V_per_m2": -0.47, "asymmetry": 0.43, "isotope": "33S", "quadrupole_coupling_size_MHz": 0.795, "highest_NQR_line_MHz": 0.409}}}, "structure": {"cell": {"a": 8.288, "c": 21.755}, "sites": [["K", "3a", 0, 0, 0], ["K", "9e", 0.5, 0, 0], ["Np", "9d", 0.5, 0, 0.5], ["Pu", "3b", 0, 0, 0.5], ["S", "6c", 0, 0, 0.2363], ["S", "18h", 0.1667, 0.8333, 0.0976]], "relaxed_in": "r²SCAN+rVV10", "starting_structure": "a calculated one from the Alexandria database"}, "ground_state": {"method": "r²SCAN+rVV10", "program": "dft", "energy_above_hull_meV_per_atom": 0, "magnetic_order": "ferromagnetic", "kind_of_order_is_decided_in_this_method": false}, "notes_on_the_results": {"notes": ["In 10²¹ V/m², Vzz comes out as +14.2 (asymmetry 0.20) at Np and +15.8 (asymmetry 0.01) at Pu. That isn't given as a value, since the f shell may be partly filled, and this calculation can't be relied on for which of its orbitals are filled.", "The gradients are those of the magnetic state, whose order, uneven filling of the orbitals or slight distortion can give a site a gradient or an asymmetry that the structure's symmetry forbids. Where it makes a site's atoms differ, the largest is given. Vzz runs from −0.47 to +0.32 at S2. An NQR line leaves out the hyperfine field of that order, which would split it.", "The remaining notes are on the crystal's structure and ground state.", "The magnetic order is undecided, since an order that lay near or below parallel spins in rougher runs has no final run on this structure."]}, "run_times": {"this_property": ["r²SCAN+rVV10 single point with electric field gradients, with its SCF unconverged, 2 runs (16 atoms, 8×8×8 k-mesh, spin-polarised): 8.7 to 16 min each on 16 vCPUs.", "r²SCAN+rVV10 single point with electric field gradients (16 atoms, 8×8×8 k-mesh, spin-polarised): 18 min on 32 vCPUs (Intel Xeon).", "Together these used 16 vCPU-hours."]}}